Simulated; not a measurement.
{"formula": "ScRu2", "space_group": "P6_3/mmc", "property": "surface energy and work function", "of": {"face": "(0 0 0 1)", "terminations": ["Ru, with Sc at 0.59 Å beneath it as cut", "Sc, with 3 Ru at 1.57 Å beneath it as cut"]}, "method": {"name": "r²SCAN on a slab", "program": "dft", "known_error": "In our r²SCAN tests, work functions were 0.2 eV too low on average and up to 0.7 (37 faces of 16 crystals), and five elements' mean surface energies within 21% of measurement; compounds' are untested."}, "notes": ["The surface stress is rough: in our test on one face of a metal, it went from 0.8 to 1.9 N/m with the mesh and the thickness.", "The cut breaks 40.0 Sc–Ru (3.00 to 3.09 Å), 13.3 Ru–Ru (2.63 Å) and 13.3 Sc–Sc (3.17 Å) bonds per nm², for the two new faces together.", "The slab's two sides differ, so its energy and stress are their means, and any pair of numbers is in the order of the terminations.", "The slab is bare and stoichiometric. A learned potential (PET-OMat) chose its cut and starting positions, from which r²SCAN relaxed it, with its middle held. A reconstruction may have been missed, and no other thickness was tried."], "structure": {"cell": {"a": 5.096, "c": 8.607}, "sites": [["Sc", "4f", "1/3", "2/3", 0.0682], ["Ru", "2a", 0, 0, 0], ["Ru", "6h", 0.828, 0.656, 0.25]], "relaxed_in": "r²SCAN", "starting_structure": "a calculated one from the Materials Project", "slab": {"atoms": 24, "thickness_A": 17.2, "surface_cell": {"a": 5.1, "b": 5.1, "gamma": 120.0}}}, "values": {"mean_surface_energy_J_per_m2": 2.36, "work_function_eV": [3.16, 2.44], "mean_tensile_surface_stress_averaged_over_directions_N_per_m": 1.6, "outer_atoms_move_out_from_slab_middle_A": [{"Ru": -0.23}, {"Sc": -0.25}]}, "ground_state": {"method": "r²SCAN", "program": "dft", "energy_above_hull_meV_per_atom": 0, "magnetic_order": "none"}, "notes_on_the_results": {"notes": ["Another cut of this face gives 2.36 J/m²."]}, "run_times": {"this_property": ["The learned potential PET-OMat, first guess at the structure, which DFT may not use (12 atoms): 9 s on 4 vCPUs (Intel Xeon).", "The learned potential PET-OMat, screening and relaxations of candidate slabs, 4 runs (at most 112 atoms): from 74 s (1 face) to 4.0 min (12 faces) on 16 vCPUs (AMD EPYC), summing to 8.1 min.", "r²SCAN relaxation in a fixed cell, 5 runs (cell with vacuum): from 26 s (24 atoms, 64 k-points, 5 steps) to 3.7 min (72 atoms, 16 k-points, 9 steps) on 16 vCPUs, summing to 10 min.", "r²SCAN single point, 9 runs: from 22 s (24 atoms, 121 k-points, cell with vacuum) to 2.0 min (72 atoms, 33 k-points, cell with vacuum) on 16 vCPUs (AMD EPYC), summing to 10 min.", "r²SCAN single point (12 atoms, 968 k-points): 27 s on 4 vCPUs (AMD EPYC).", "Together these used 7.7 vCPU-hours.", "These runs were for 5 cuts of its faces together."]}}